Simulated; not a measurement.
{"formula": "SrCa5Zn6", "space_group": "Cmmm", "property": "Bader charges", "method": {"name": "r²SCAN, with Bader's analysis of the density", "program": "our DFT code", "known_error": "In our tests on over 100 crystals, our DFT code's and VASP's mean charges of an element differed by 0.01 e in the median, and by about 0.3 e at most, in perchlorates, where our DFT code's match a calculation with all the electrons."}, "notes": ["A Bader charge is not an oxidation state: in a salt it's usually smaller, and in an alloy it also counts how the atoms share the space.", "Our own script averages the atoms' charges, and gives any maximum of the density on a bond between two like atoms of a non-metal or metalloid to those atoms.", "Electrons between the atoms, as in an electride, count as an atom's unless the density has a maximum there."], "values": {"mean_charges_e": {"Sr": 1.22, "Ca": 1.29, "Zn": -1.28}, "mean_basin_volumes_Å3": {"Sr": 20.8, "Ca": 15.7, "Zn": 33.9}}, "structure": {"cell": {"a": 5.231, "b": 15.701, "c": 7.366}, "sites": [["Sr", "2a", 0, 0, 0], ["Ca", "2d", 0, 0, 0.5], ["Ca", "4i", 0, 0.3323, 0], ["Ca", "4j", 0, 0.3349, 0.5], ["Zn", "4l", 0, 0.5, 0.2619], ["Zn", "8n", 0, 0.1708, 0.2581]], "relaxed_in": "r²SCAN", "starting_structure": "a calculated one from the Alexandria database"}, "ground_state": {"method": "r²SCAN", "program": "our DFT code", "energy_above_hull_meV_per_atom": 36, "magnetic_order": "none"}, "run_times": {"this_property": ["Our DFT code, r²SCAN single point with Bader charges (12 atoms, 320 k-points): 16 s on 16 vCPUs (AMD EPYC)."]}}